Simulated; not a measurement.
{"material": "amorphous Hf₃₇Al₂₈Y₂₆La₉ oxide", "family": "amorphous high-κ oxides", "design": {"base": "Hf", "second": "Y", "second_percent": 26, "third": "Al", "third_percent": 28, "fourth": "La", "fourth_percent": 9, "nitrogen": 0}, "nominal_atomic_percent": {"Al": 10.43, "Hf": 13.78, "La": 3.35, "O": 62.76, "Y": 9.68}, "method": "One cell of this glass, which learned potentials quenched from the melt and DFT then relaxed. One cell's values scatter about the glass's. Springs kept the hot anions from pairing. So fast a quench leaves more disorder than a real glass has, and the composition may really crystallise or unmix. VASP then calculated the cells in r²SCAN+rVV10 at one k-point, without spin. A cell counts as relaxed if no force is over 0.15 eV/Å. A learned potential proposes how the ions follow a strain or a field, and directions in which it slides are pinned. That can leave one cell's modulus a fifth too high. The moduli are Voigt's averages, an upper bound. Neighbours are counted within 1.32 times the cation's usual distance to its three nearest anions, and their means are over the cations. The mean bond length averages each kind of bond's median. The formation energy is from the elements' crystals and molecules, whose runs had their own cutoff and k-meshes, with no correction. The electrons' responses are plain r²SCAN's. The spectrum is of independent electrons on a finer mesh, with the empty bands raised by HSE06's shift. Tauc's line is fitted where α is 30,000 to 200,000 per cm, and no gap is given where it ends well below the cells' lowest transitions. The index is at 633 nm, from ε∞ in a finite field, with that spectrum's dispersion.", "check_against_measurements": {"summary": "Against measurements on dense films and bulk glasses of oxides and oxynitrides, this method's mean error, and its root-mean-square error in a change, were: density 1% low and 5% (45 cases); Young's modulus 18% low and 21% (29 cases); index 1% high and 3% (34 cases); dielectric constant κ 3% low and 37% (76 cases); Tauc gap 13% low and 23% (31 cases, and 1 with no value). Over amorphous materials of all sorts, they were 1% high and 2% for 50 bond lengths, and 1% high and 13% for 53 coordination numbers. No formation energy or thermal conductivity was compared.", "properties": {"density": {"bar": "met", "least_change_taken_as_resolved": "12%"}, "Young's modulus": {"bar": "missed, with an error in a change of 21% (23% among films), against a bar of 11% and 64% for predicting no change", "least_change_taken_as_resolved": "26%"}, "refractive index": {"bar": "missed, with an error in a change of 4.1% among films, against a bar of 3.5% and 19% for predicting no change", "least_change_taken_as_resolved": "7%"}, "dielectric constant κ": {"bar": "missed, with an error in a change of 37% (45% among films), against a bar of 15% and 90% for predicting no change", "least_change_taken_as_resolved": "57%"}, "Tauc gap": {"bar": "missed, with an error in a change of 23%, against a bar of 9% and 39% for predicting no change", "least_change_taken_as_resolved": "26%"}, "mean bond length": {"bar": "missed, with an error in a change of 2.7% among films, against a bar of 2% and 22% for predicting no change", "least_change_taken_as_resolved": "4%"}, "mean coordination number": {"bar": "missed, with an error in a change of 13% (15% among films), against a bar of 10% and 69% for predicting no change", "least_change_taken_as_resolved": "17%"}}}, "atoms_in_the_cell": {"Al": 10, "Hf": 13, "La": 4, "O": 62, "Y": 10}, "density_g_per_cm3": 6.332, "youngs_modulus_gpa": 133.668, "mean_coordination": 5.784, "mean_bond_length_angstrom": 2.152, "formation_energy_ev_per_atom": -3.657, "bulk_modulus_gpa": 104.059, "shear_modulus_gpa": 51.974, "failures": [], "structure_from_the_learned_potential": {"cubic_cell_side_angstrom": 10.997, "positions_angstrom": {"Al": [[8.003, 3.793, 3.182], [8.321, 10.911, 0.337], [10.387, 4.111, 4.694], [5.98, 2.966, 6.955], [8.691, 8.802, 6.603], [3.811, 10.416, 2.402], [1.476, 5.31, 0.153], [3.671, 4.327, 1.152], [3.383, 7.921, 7.777], [6.228, 8.894, 1.64]], "Hf": [[10.334, 10.438, 8.882], [1.898, 6.013, 6.083], [7.916, 6.805, 3.653], [0.495, 6.923, 2.933], [1.306, 2.023, 10.624], [3.167, 10.597, 9.579], [2.352, 2.033, 3.626], [8.645, 2.91, 9.545], [10.23, 1.824, 2.721], [6.272, 5.485, 0.418], [2.801, 2.158, 6.911], [10.108, 6.872, 8.887], [5.792, 1.149, 4.175]], "La": [[8.879, 1.309, 6.118], [6.913, 8.211, 9.269], [5.506, 1.446, 0.16], [1.142, 10.101, 5.385]], "O": [[9.246, 4.776, 8.653], [9.697, 1.356, 8.381], [0.282, 5.66, 10.005], [3.177, 6.187, 7.751], [7.559, 0.292, 4.062], [6.315, 1.437, 6.17], [4.712, 5.62, 1.855], [3.965, 2.371, 4.976], [2.205, 3.701, 0.237], [9.629, 0.003, 1.562], [7.837, 1.455, 10.686], [4.985, 3.848, 0.024], [8.82, 9.915, 9.993], [6.092, 4.451, 6.082], [1.019, 1.453, 1.672], [3.349, 3.507, 2.68], [7.487, 3.03, 7.861], [6.747, 10.364, 0.885], [6.413, 3.05, 3.446], [2.39, 8.189, 6.268], [9.207, 3.356, 1.901], [7.695, 4.196, 10.795], [2.343, 10.852, 3.273], [10.013, 3.634, 6.358], [8.525, 7.288, 7.55], [0.919, 10.957, 10.147], [3.215, 8.546, 9.419], [2.036, 4.046, 6.554], [9.065, 2.713, 4.22], [8.737, 5.085, 4.49], [0.451, 5.671, 4.568], [4.518, 2.856, 7.898], [1.66, 1.332, 5.496], [3.151, 10.042, 0.763], [0.623, 5.383, 1.644], [8.665, 6.935, 10.371], [4.738, 0.882, 2.413], [10.556, 3.052, 10.328], [5.904, 7.668, 0.427], [9.643, 6.895, 2.397], [4.678, 8.879, 2.553], [5.163, 10.67, 9.406], [3.106, 0.134, 7.607], [1.647, 7.902, 1.537], [4.838, 10.396, 4.92], [3.273, 1.375, 10.526], [3.097, 5.853, 10.799], [7.433, 9.798, 7.281], [10.359, 0.427, 4.227], [5.872, 5.975, 9.434], [7.526, 8.473, 2.621], [1.655, 2.38, 8.59], [3.314, 6.231, 4.623], [7.475, 5.352, 2.177], [0.223, 8.946, 3.454], [8.725, 8.199, 4.973], [0.045, 8.583, 8.927], [4.956, 8.398, 7.13], [10.067, 9.993, 6.813], [6.1, 6.66, 4.421], [0.265, 6.139, 7.311], [0.582, 3.046, 3.748]], "Y": [[8.158, 5.024, 6.784], [3.602, 7.782, 0.617], [4.555, 8.095, 4.877], [5.408, 10.583, 7.108], [9.036, 9.814, 3.448], [0.97, 10.064, 1.536], [9.504, 5.282, 0.733], [4.171, 4.785, 9.025], [0.262, 4.027, 8.1], [4.862, 4.678, 4.081]]}}, "structure_relaxed_by_dft": {"cubic_cell_side_angstrom": 10.965, "positions_angstrom": {"Al": [[7.97, 3.775, 3.166], [8.289, 10.874, 0.332], [10.354, 4.077, 4.688], [5.967, 2.948, 6.934], [8.664, 8.784, 6.585], [3.805, 10.385, 2.395], [1.474, 5.302, 0.152], [3.669, 4.353, 1.137], [3.38, 7.894, 7.769], [6.224, 8.876, 1.641]], "Hf": [[10.312, 10.393, 8.868], [1.872, 6.014, 6.082], [7.898, 6.77, 3.632], [0.535, 6.869, 2.948], [1.307, 2.026, 10.603], [3.157, 10.567, 9.56], [2.352, 2.017, 3.576], [8.636, 2.895, 9.511], [10.201, 1.81, 2.714], [6.284, 5.493, 0.383], [2.79, 2.147, 6.883], [10.035, 6.845, 8.895], [5.768, 1.159, 4.147]], "La": [[8.847, 1.289, 6.119], [6.808, 8.212, 9.204], [5.494, 1.475, 0.166], [1.158, 10.077, 5.373]], "O": [[9.212, 4.776, 8.628], [9.708, 1.355, 8.373], [0.264, 5.653, 9.995], [3.161, 6.167, 7.74], [7.525, 0.276, 4.012], [6.315, 1.44, 6.127], [4.713, 5.644, 1.833], [3.965, 2.363, 4.953], [2.219, 3.698, 0.213], [9.614, 10.958, 1.542], [7.815, 1.445, 10.637], [4.982, 3.854, 0.018], [8.773, 9.871, 9.954], [6.042, 4.443, 6.077], [1.045, 1.453, 1.682], [3.334, 3.525, 2.659], [7.476, 3.014, 7.825], [6.714, 10.372, 0.919], [6.376, 3.047, 3.415], [2.385, 8.165, 6.27], [9.156, 3.314, 1.881], [7.669, 4.167, 10.749], [2.336, 10.792, 3.266], [9.988, 3.604, 6.351], [8.47, 7.297, 7.554], [0.93, 10.928, 10.126], [3.239, 8.52, 9.405], [2.066, 4.05, 6.559], [9.035, 2.691, 4.206], [8.702, 5.051, 4.476], [0.43, 5.626, 4.584], [4.52, 2.782, 7.885], [1.657, 1.345, 5.45], [3.152, 10.011, 0.759], [0.662, 5.332, 1.664], [8.584, 6.875, 10.373], [4.67, 0.918, 2.405], [10.531, 3.067, 10.32], [5.895, 7.676, 0.406], [9.649, 6.841, 2.416], [4.681, 8.857, 2.554], [5.157, 10.643, 9.366], [3.056, 0.116, 7.572], [1.644, 7.865, 1.526], [4.807, 10.378, 4.897], [3.269, 1.375, 10.5], [3.093, 5.838, 10.764], [7.414, 9.824, 7.213], [10.335, 0.414, 4.213], [5.826, 5.967, 9.375], [7.548, 8.42, 2.569], [1.666, 2.381, 8.572], [3.246, 6.254, 4.559], [7.464, 5.329, 2.157], [0.245, 8.889, 3.479], [8.687, 8.157, 4.967], [0.049, 8.544, 8.947], [4.956, 8.378, 7.127], [10.049, 9.956, 6.802], [6.074, 6.636, 4.4], [0.237, 6.138, 7.293], [0.579, 3.038, 3.729]], "Y": [[8.119, 5.026, 6.768], [3.605, 7.754, 0.618], [4.545, 8.079, 4.863], [5.374, 10.581, 7.077], [9.023, 9.767, 3.442], [0.973, 10.009, 1.536], [9.488, 5.242, 0.749], [4.134, 4.73, 8.985], [0.267, 4.024, 8.084], [4.823, 4.676, 4.065]]}}, "run_times": ["melt and quench on the learned potential PET-MAD-S 1.6 (with VASP's single points, to correct its pressure), 6 runs (97 to 102 atoms): 7,009 to 11,904 s each on 4 vCPUs (AMD EPYC).", "r²SCAN+rVV10 relaxation in VASP, 6 runs (97 to 102 atoms): 347 to 1,379 s each on 16 vCPUs (AMD EPYC).", "r²SCAN response to a field in VASP, 4 runs (97 to 102 atoms): 1,007 to 2,580 s each on 16 vCPUs (AMD EPYC, Intel Xeon).", "r²SCAN+rVV10 force constants in VASP, 4 runs (97 to 102 atoms): 493 to 1,119 s each on 16 vCPUs (AMD EPYC, Intel Xeon).", "r²SCAN+rVV10 elastic constants in VASP, 6 runs (97 to 102 atoms): 893 to 2,672 s each on 16 vCPUs (AMD EPYC, Intel Xeon).", "HSE06 levels in VASP, 4 runs (97 to 102 atoms): 286 to 449 s each on 16 vCPUs (AMD EPYC).", "r²SCAN optical spectrum in VASP, 4 runs (97 to 102 atoms): 774 to 1,197 s each on 16 vCPUs (AMD EPYC, Intel Xeon)."]}